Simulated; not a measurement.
{"formula": "Na2Ti3O7", "space_group": "P2_1/m", "property": "electric field gradients and quadrupole couplings", "method": {"name": "r²SCAN", "program": "dft", "known_error": "In our tests on 74 crystals, 83 quadrupole couplings of various elements lay typically 10% from the measured ones, and within 25% four times in five, though small ones can be far off."}, "notes": ["The gradients are for atoms at rest. Vzz is the tensor's principal value of largest size. A coupling is the size of eQVzz/h, for the isotope's tabulated quadrupole moment Q (Stone, IAEA, INDC(NDS)-0833, 2021). A site's number counts its element's sites in the structure's order.", "The remaining notes are on the crystal's structure and ground state.", "In a wide-gap oxide of Ti, V, Nb, Ta, Mo or W, the gap in r²SCAN is typically 0 to 15% below the measured edge of absorption, by our tests."], "caution": "Some of these results are doubtful; see the notes after them.", "values": {"sites": {"Na1": {"Vzz_1e21_V_per_m2": 0.189, "asymmetry": 0.22, "Vzz_axis": "along b", "isotope": "23Na", "quadrupole_coupling_size_MHz": 0.476, "highest_NQR_line_MHz": 0.24}, "Na2": {"Vzz_1e21_V_per_m2": -1.59, "asymmetry": 0.6, "Vzz_axis": "towards a neighbouring O", "isotope": "23Na", "quadrupole_coupling_size_MHz": 4.0, "highest_NQR_line_MHz": 2.12}, "Ti1": {"Vzz_1e21_V_per_m2": -2.33, "asymmetry": 0.95, "isotope": "49Ti", "quadrupole_coupling_size_MHz": 13.9, "highest_NQR_line_MHz": 2.7}, "Ti2": {"Vzz_1e21_V_per_m2": -3.9, "asymmetry": 0.29, "isotope": "49Ti", "quadrupole_coupling_size_MHz": 23.3, "highest_NQR_line_MHz": 4.95}, "Ti3": {"Vzz_1e21_V_per_m2": 3.41, "asymmetry": 0.47, "isotope": "49Ti", "quadrupole_coupling_size_MHz": 20.4, "highest_NQR_line_MHz": 4.27}, "O1": {"Vzz_1e21_V_per_m2": -2.26, "asymmetry": 0.59, "isotope": "17O", "quadrupole_coupling_size_MHz": 1.4, "highest_NQR_line_MHz": 0.396}, "O2": {"Vzz_1e21_V_per_m2": 2.43, "asymmetry": 0.26, "isotope": "17O", "quadrupole_coupling_size_MHz": 1.51, "highest_NQR_line_MHz": 0.446}, "O3": {"Vzz_1e21_V_per_m2": 1.7, "asymmetry": 0.32, "isotope": "17O", "quadrupole_coupling_size_MHz": 1.05, "highest_NQR_line_MHz": 0.309}, "O4": {"Vzz_1e21_V_per_m2": -1.24, "asymmetry": 0.85, "isotope": "17O", "quadrupole_coupling_size_MHz": 0.771, "highest_NQR_line_MHz": 0.209}, "O5": {"Vzz_1e21_V_per_m2": -1.48, "asymmetry": 0.39, "isotope": "17O", "quadrupole_coupling_size_MHz": 0.918, "highest_NQR_line_MHz": 0.268}, "O6": {"Vzz_1e21_V_per_m2": -1.88, "asymmetry": 0.91, "isotope": "17O", "quadrupole_coupling_size_MHz": 1.17, "highest_NQR_line_MHz": 0.313}, "O7": {"Vzz_1e21_V_per_m2": -2.51, "asymmetry": 0.51, "isotope": "17O", "quadrupole_coupling_size_MHz": 1.55, "highest_NQR_line_MHz": 0.445}}}, "structure": {"cell": {"a": 8.553, "b": 3.785, "c": 9.135, "beta": 101.77}, "sites": [["Na", "2e", -0.001, 0.25, 0.1583], ["Na", "2e", 0.1818, 0.25, 0.5872], ["Ti", "2e", 0.5309, 0.25, 0.28], ["Ti", "2e", 0.6474, 0.25, 0.9851], ["Ti", "2e", 0.7496, 0.25, 0.676], ["O", "2e", 0.3034, 0.25, 0.3169], ["O", "2e", 0.415, 0.25, 0.0436], ["O", "2e", 0.5152, 0.25, 0.7534], ["O", "2e", 0.6497, 0.25, 0.4625], ["O", "2e", 0.7188, 0.25, 0.1878], ["O", "2e", 0.8255, 0.25, 0.909], ["O", "2e", 0.9446, 0.25, 0.6536]], "relaxed_in": "r²SCAN", "starting_structure": "a measured one from the Crystallography Open Database"}, "ground_state": {"method": "r²SCAN", "program": "dft", "energy_above_hull_meV_per_atom": 8, "magnetic_order": "none"}, "notes_on_the_results": {"notes": ["Where the asymmetry is near 1, Vzz's sign and axis say little."]}, "run_times": {"this_property": ["r²SCAN single point with electric field gradients (24 atoms, 150 k-points): 13 s on 16 vCPUs (AMD EPYC)."]}}